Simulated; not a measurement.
{"formula": "Ca3SnSe4", "space_group": "P4/mmm", "property": "dielectric response", "method": {"name": "r²SCAN perturbation theory for the field, and r²SCAN+rVV10 finite displacements for the vibrations, at 0 K", "program": "dft", "known_error": "In our tests against measurements, in r²SCAN, electronic permittivities of main-group and closed-shell compounds were typically 4% too high (65 crystals), and static ones over 40 were from 6 to 130% too high, the largest worst (8, mostly measured at room temperature)."}, "notes": ["In our tests on crystals that have gaps under 1.5 eV and no Pb or Bi, the electronic permittivity was up to 40% off.", "The indices and the reflectance, at normal incidence, hold well below the gap and above the vibrations, and the polarisability is by Clausius and Mossotti's relation. A single permittivity is a mean over directions, and the single index and the reflectance follow from the mean electronic permittivity. The principal indices are listed lowest first, and the birefringence is their spread.", "Tensors have x along a and y in the plane of a and b, and a Born tensor is that of the atom at its site's listed position, with a row for each direction of the field. An element's sites are numbered in the structure's order.", "The listed frequencies are harmonic, at Γ and transverse, with each degenerate set given once. Stability away from Γ wasn't calculated.", "The values leave out spin–orbit coupling."], "caution": "Some of these results are doubtful; see the notes after them.", "structure": {"cell": {"a": 4.193, "c": 11.908}, "sites": [["Ca", "1a", 0, 0, 0], ["Ca", "2h", 0.5, 0.5, 0.2494], ["Sn", "1b", 0, 0, 0.5], ["Se", "1c", 0.5, 0.5, 0], ["Se", "1d", 0.5, 0.5, 0.5], ["Se", "2g", 0, 0, 0.2478]], "relaxed_in": "r²SCAN+rVV10", "starting_structure": "a calculated one, made by putting other elements into a structure from the Materials Project or the Crystallography Open Database and relaxing it with the learned potential PET-OMat"}, "values": {"static_permittivity": 102, "electronic_permittivity": 10.9, "ionic_permittivity": 91.0, "refractive_index": 3.3, "principal_refractive_indices": [2.564, 3.606, 3.606], "birefringence": 1.042, "reflectance_below_the_gap": 0.286, "electronic_polarisability_Å3_per_formula_unit": 38.3, "static_permittivity_tensor": [[143, 0, 0], [0, 143, 0], [0, 0, 19.3]], "electronic_permittivity_tensor": [[13.0, 0, 0], [0, 13.0, 0], [0, 0, 6.57]], "born_charges_e": [{"site": "Ca1", "mean": 2.54, "tensor": [[2.38, 0, 0], [0, 2.38, 0], [0, 0, 2.85]]}, {"site": "Ca2", "mean": 2.2, "tensor": [[2.19, 0, 0], [0, 2.19, 0], [0, 0, 2.21]]}, {"site": "Sn", "mean": 5.17, "tensor": [[5.97, 0, 0], [0, 5.97, 0], [0, 0, 3.57]]}, {"site": "Se1", "mean": -2.47, "tensor": [[-2.29, 0, 0], [0, -2.29, 0], [0, 0, -2.81]]}, {"site": "Se2", "mean": -4.63, "tensor": [[-6.09, 0, 0], [0, -6.09, 0], [0, 0, -1.71]]}, {"site": "Se3", "mean": -2.5, "tensor": [[-2.18, 0, 0], [0, -2.18, 0], [0, 0, -3.16]]}], "infrared_active_frequencies_cm-1": [37, 48, 78, 83, 114, 151, 182, 186, 186, 203], "permittivity_that_each_adds": [82.2, 1.71, 0.03, 2.33, 0.08, 0.67, 2.68, 0.99, 0.14, 0.18], "other_optical_frequencies_cm-1": [58, 136, 185, 206], "highest_polar_longitudinal_frequency_cm-1": 252}, "ground_state": {"method": "r²SCAN+rVV10", "program": "dft", "energy_above_hull_meV_per_atom": 22, "magnetic_order": "none"}, "notes_on_the_results": {"notes": ["The least direct gap is only 0.49 eV in r²SCAN+rVV10, whose gaps are usually too narrow, so the electronic permittivity and the figures that grow with it may be too large. In our tests r²SCAN's ε∞ was 7% above measurement in GaAs, but 29% in Cu₂O, whose band edge has d states.", "Of the 91.0 that the ions add to the mean permittivity, 82.2 comes from the vibration at 37 cm⁻¹ (kinetic energy 73% Se and 26% Sn). The polar vibrations' mean frequency, weighted by what each adds and taken over inverse squares, is 38 cm⁻¹.", "The lowest optical vibration's kinetic energy is 73% Se and 26% Sn, and the highest one's 82% Ca and 18% Se.", "The structure's symmetry forbids piezoelectricity.", "The remaining notes are on the crystal's structure and ground state.", "In r²SCAN+rVV10, a gap as narrow as this crystal's is often half the real one, or less."]}, "run_times": {"this_property": ["r²SCAN+rVV10 finite-difference Γ-point phonons with their ground state (8 atoms, 196 k-points): 84 s on 4 vCPUs (AMD EPYC 9R45).", "r²SCAN+rVV10 finite-difference Γ-point phonons with their ground state (8 atoms, 726 k-points): 2.2 min on 16 vCPUs (AMD EPYC).", "r²SCAN DFPT permittivity and Born charges with their ground state (8 atoms, 196 k-points, 1,280-point k-mesh for the density and further k-points of its own for the field's response): 5.0 min on 4 vCPUs (AMD EPYC 9R45).", "Together these used 61 vCPU-minutes."]}}